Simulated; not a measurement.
{"formula": "RbTl2AuO2", "space_group": "Pnnm", "property": "band gap", "method": {"name": "HSE06, without phonons or spin–orbit coupling, but for the values that name the coupling", "program": "dft", "known_error": "In our tests on 150 semiconductors to which it gave 1 to 4 eV, HSE06 missed the measured gap by 0.3 eV on average, and was up to about 1 eV too narrow in ionic ones."}, "notes": ["The change that spin–orbit coupling makes to the gap is from HSE06 made self-consistent with it.", "In our tests on 16 gaps under 4 eV, HSE06 with the coupling was 0.2 eV narrower than measured on average, and it can be 1 eV narrower in an ionic crystal.", "Coordinates of k are in the reciprocal axes of the conventional cell."], "values": {"band_gap_eV": 1.21, "gap_type": "indirect", "valence_top_at": "zone-boundary point k = (0.5, 0, 0.5)", "conduction_bottom_at": "Γ", "least_direct_gap_eV": 1.41, "least_direct_gap_at": "Γ", "band_gap_with_spin_orbit_eV": 1.06, "least_direct_gap_with_spin_orbit_eV": 1.3}, "structure": {"cell": {"a": 6.601, "b": 12.191, "c": 3.535}, "sites": [["Rb", "2a", 0, 0, 0], ["Tl", "4g", 0.3521, 0.2283, 0], ["Au", "2c", 0, 0.5, 0], ["O", "4g", 0.2303, 0.6079, 0]], "relaxed_in": "r²SCAN+rVV10", "starting_structure": "a calculated one, made by putting other elements into a structure from the Materials Project or the Crystallography Open Database and relaxing it with the learned potential PET-OMat"}, "ground_state": {"method": "r²SCAN+rVV10", "program": "dft", "energy_above_hull_meV_per_atom": 89, "band_gap_eV": 0.73, "band_gap_with_spin_orbit_eV": 0.64, "magnetic_order": "none"}, "notes_on_the_results": {"notes": ["The coupling changes the ground state's gap by at most a third, and on average narrows its direct gaps by under a third of the least one, so the bands are taken not to be inverted by it."]}, "run_times": {"this_property": ["HSE06 single point with band energies, 3 runs (12 atoms): from 18 s (20 k-points, bands at 8 k-points) to 36 s (64 k-points, bands at 2 k-points) on 16 vCPUs (Intel Xeon), summing to 81 s.", "HSE06+SOC single point with band energies (12 atoms, 32 k-points, bands at 1 k-point): 47 s on 32 vCPUs (Intel Xeon).", "Together these used 47 vCPU-minutes."]}}